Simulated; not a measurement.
{"formula": "HgInGaCl4", "space_group": "C2/m", "property": "relaxed structure and formation energy", "method": {"name": "r²SCAN+rVV10", "program": "our DFT code"}, "notes": ["The values with spin–orbit coupling rest on a further run, with no atom moved. All the others leave it out. In our tests on six compounds, our DFT code and VASP differed by 0.01 eV per atom on average in the coupling's effect on the formation energy.", "The hull is built from a list of measured and predicted phases of these elements, in the same method. Most of those were relaxed by a learned potential and then loosely by DFT, which in a few left the potential's cell as it was.", "A label such as Cl1 counts that element's sites, in the structure's order.", "Our list of phases has no other structure of this formula, so none was compared.", "The gap of a halide in r²SCAN+rVV10 is typically 25 to 35% too narrow, by our tests."], "structure": {"cell": {"a": 12.113, "b": 9.535, "c": 8.651, "beta": 104.99}, "sites": [["Hg", "4i", 0.0314, 0, 0.3014], ["In", "4i", 0.2291, 0, 0.6303], ["Ga", "4i", 0.3553, 0, 0.2388], ["Cl", "4i", 0.2213, 0, 0.0167], ["Cl", "4i", 0.4748, 0, 0.7996], ["Cl", "8j", 0.1633, 0.3189, 0.6122]], "relaxed_in": "r²SCAN+rVV10", "before_relaxation": {"source": "a calculated one from the Alexandria database", "space_group": "C2/m", "cell": {"a": 12.794, "b": 9.887, "c": 8.978, "beta": 105.6}, "sites": [["Hg", "4i", 0.0254, 0, 0.3116], ["In", "4i", 0.246, 0, 0.6299], ["Ga", "4i", 0.3476, 0, 0.2343], ["Cl", "4i", 0.224, 0, 0.0127], ["Cl", "4i", 0.4882, 0, 0.7972], ["Cl", "8j", 0.1737, 0.3235, 0.6221]]}}, "values": {"formation_energy_eV_per_atom": -1.032, "energy_above_hull_meV_per_atom": 94, "cohesive_energy_eV_per_atom": 2.7, "band_gap_eV": 2.65, "gap_is_direct": true, "least_direct_gap_eV": 2.65, "density_g_per_cm3": 3.63, "volume_Å3_per_atom": 34.47, "magnetic_order": "none", "formation_energy_with_spin_orbit_eV_per_atom": -1.018, "band_gap_with_spin_orbit_eV": 2.58, "least_direct_gap_with_spin_orbit_eV": 2.58, "dimensions_of_bonding": 3, "is_polar": false, "nearest_neighbours_Å": {"Ga–Cl": 2.17, "In–Cl": 2.96, "Hg–In": 3.21}, "neighbours": {"Hg": "2 In at 3.21 and 3.36 Å (111° apart)", "In": "6 Cl at 2.96 to 3.37 Å and 2 Hg at 3.21 and 3.36 Å", "Ga": "4 Cl (2 at 2.17 and 2 at 2.20 Å) [GaCl₄ tetrahedron, angles 103 to 113°]", "Cl1": "1 Ga at 2.17 Å and 1 In at 3.37 Å (Ga–Cl–In 132°)", "Cl2": "1 Ga at 2.17 Å and 1 In at 2.96 Å (Ga–Cl–In 143°)", "Cl3": "1 Ga at 2.20 Å and 2 In at 3.14 and 3.24 Å"}, "shortest_distances_of_other_pairs_Å": {"Hg–Hg": 3.71}, "lowest_mixture_of_other_formulas": [{"formula": "InGaCl4", "space_group": "P2/c", "share_of_atoms": 0.857, "formation_energy_eV_per_atom": -1.314, "structure_is_by_analogy": true}, {"formula": "Hg", "share_of_atoms": 0.143}], "energy_above_that_mixture_meV_per_atom": 94}, "notes_on_the_results": {"notes": ["DFT reaches this structure both by itself and after a learned potential has taken the relaxation's first steps. No distortion of lower symmetry was looked for, except any that an order of spins or orbitals brings, so the crystal may be unstable against one.", "Through its 6 Cl, In shares edges with 2 In and 1 Ga, and corners with 4 Ga. Through its 4 Cl, Ga shares an edge with 1 In, and corners with 4 In. That count leaves out Hg.", "The formation energy is relative to solid Hg, fcc In, α-Ga and Cl₂ molecules.", "No moments survive from a start with parallel spins.", "The band gap is direct, at a point near k = (0, 0.67, 0). The conduction bands are as low at the zone-boundary point k = (1, 0, 0), to within 0.01 eV. Here k is in the reciprocal axes of the conventional cell."], "on_the_method": {"known_error": "On compounds with a large volume per atom in our tests, it missed measured formation enthalpies by 0.06 eV per atom and volumes by 1.7% on average. Its competing phases and elements may have used any of our builds. Put on one zero, their energies agreed within 0.13 meV per atom in nine of ten, but about one magnetic run in fifty ended in another state."}}, "run_times": {"relaxation_and_ground_state": ["The learned potential PET-MAD, first guess at the structure, which DFT may not use (14 atoms): 13 s on 4 vCPUs (AMD EPYC).", "Our DFT code, r²SCAN+rVV10 single point, 3 runs (14 atoms): from 15 s (12 k-points) to 38 s (18 k-points, spin-polarised) on 4 vCPUs (Intel Xeon), summing to 91 s.", "Our DFT code, r²SCAN+rVV10 relaxation, 3 runs (14 atoms): from 17 s (84 k-points, 2 steps) to 21 s (12 k-points, 6 steps) on 16 vCPUs (Intel Xeon), summing to 57 s.", "Our DFT code, r²SCAN+rVV10 single point with band energies, 2 runs (14 atoms, 18 k-points): 10 s (bands at 36 k-points) and 24 s (bands at 82 k-points) on 16 vCPUs (Intel Xeon).", "Our DFT code, r²SCAN+rVV10+SOC single point with band energies (14 atoms, 12 k-points, bands at 10 k-points): 20 s on 16 vCPUs (Intel Xeon).", "Together these used 37 vCPU-minutes."]}}